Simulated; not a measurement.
{"formula": "Cs4Tc6Se13", "space_group": "C2/c", "property": "band gap", "method": {"name": "HSE06, without phonons or spin–orbit coupling, but for the values that name the coupling", "program": "dft", "known_error": "In our tests on 150 semiconductors to which it gave 1 to 4 eV, HSE06 missed the measured gap by 0.3 eV on average, and was up to about 1 eV too narrow in ionic ones."}, "notes": ["Coordinates of k are in the reciprocal axes of the conventional cell."], "values": {"band_gap_eV": 1.58, "gap_type": "direct", "valence_top_at": "zone-boundary point k = (0, 1, 0)", "conduction_bottom_at": "zone-boundary point k = (0, 1, 0)", "least_direct_gap_eV": 1.58, "band_gap_with_spin_orbit_eV": 1.56}, "structure": {"cell": {"a": 10.307, "b": 17.821, "c": 14.144, "beta": 101}, "sites": [["Cs", "8f", 0.1998, 0.019, 0.2709], ["Cs", "8f", 0.2186, 0.3808, 0.4209], ["Tc", "8f", 0.135, 0.2166, 0.0749], ["Tc", "8f", 0.1458, 0.2058, 0.8931], ["Tc", "8f", 0.1534, 0.3385, 0.9767], ["Se", "4e", 0, 0.8623, 0.25], ["Se", "8f", 0.0064, 0.4609, 0.9307], ["Se", "8f", 0.0484, 0.1812, 0.3338], ["Se", "8f", 0.0515, 0.2608, 0.5549], ["Se", "8f", 0.1316, 0.0895, 0.9938], ["Se", "8f", 0.1448, 0.3433, 0.1526], ["Se", "8f", 0.1666, 0.3225, 0.8023]], "relaxed_in": "r²SCAN+rVV10", "starting_structure": "a calculated one from the Open Quantum Materials Database"}, "ground_state": {"method": "r²SCAN+rVV10", "program": "dft", "energy_above_hull_meV_per_atom": 0, "band_gap_eV": 1.09, "magnetic_order": "none"}, "notes_on_the_results": {"notes": ["The gap with spin–orbit coupling is HSE06's, less the 0.02 eV that the coupling takes from the gap in r²SCAN on this structure."]}, "run_times": {"this_property": ["HSE06 single point with band energies (46 atoms, 3 k-points, bands at 5 k-points): 95 s on 32 vCPUs (Intel Xeon).", "r²SCAN single point, 2 runs (46 atoms): 9 s (8 k-points) and 25 s (30 k-points) on 16 vCPUs (AMD EPYC).", "r²SCAN single point with band energies, 3 runs (46 atoms, 8 k-points): from 48 s (bands at 29 k-points) to 83 s (bands at 51 k-points) on 16 vCPUs, summing to 3.1 min.", "r²SCAN+SOC single point with band energies (46 atoms, 8 k-points, with a search for the band edges over many further k-points): 2.7 min on 16 vCPUs (Intel Xeon).", "Together these used 2.5 vCPU-hours.", "Of these, the runs added for a study of the band edges with spin–orbit coupling (methods run: r²SCAN, r²SCAN+SOC) used 1.7 vCPU-hours.", "A calculation may also rest on runs that weren't added for it."]}}